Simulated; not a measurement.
{"film": "amorphous Ga–Zn oxide (Ga:Zn = 1:2)", "defect": "none", "method": "Plane-wave PAW DFT in VASP 6.6.1, with the potentials In_d, Ga_d_GW, Zn, O and H, at 450 eV, in a periodic amorphous cell of about 72 metal atoms, made self-consistent at the one k-point (¼, ¼, ¼). Each run begins with a rough one in PBEsol, which in a charged cell gives a BRMIX warning, as it starts from neutral atoms. Every run is a single point at a structure that r²SCAN relaxed in our DFT code, in a cell that a learned potential had quenched. r²SCAN and LAK are meta-GGAs, and HSE06 is a screened hybrid. A shift is a core electron's binding energy, as XPS sees it, less its element's mean in the perfect cell. An initial-state shift has no hole, and is that of the depth of r²SCAN's 1s level, for the metals too. A shift with the hole comes from the cost in total energy of taking an electron from one atom's O 1s, In 3d, Ga 2p or Zn 2p shell and out of the cell, while the valence electrons relax, without spin, and the atoms and the other core electrons are held. That cost less the 1s level's depth is set against its mean over eight O, or two atoms of that metal, drawn at random from the perfect cell, and the difference is added to the initial-state shift. So a cell's drawn atoms of one element have the same mean shift in every method, and the methods' agreement on the metals is partly by construction. The crystals were relaxed in r²SCAN in VASP, and then run likewise. In, Ga and Zn count as bonded to O within 2.65, 2.35 and 2.5 Å, and to H within 2.45, 2.2 and 2.25, and H to O within 1.3.", "film's_making": "The film is modelled by 7 cubic, periodic and stoichiometric cells of 156 atoms, with no surface and no hydrogen of their own. A learned potential cooled each from a melt, at 30 K/ps from 1,900 to 700 K, at no pressure. Most compositions were cooled more slowly, but those like this one then tend to crystallise. 1 more of this film's cells was dropped for beginning to crystallise. r²SCAN relaxed the cells to zero pressure, though a cube keeps a shear stress of about 1 GPa, and aged them: it put a vacancy (neutral, and +2) or a proton at each O, or a hydride beside each metal atom, relaxed, undid that and relaxed again, and kept any form that was over 0.04 eV lower with no O–O or metal–metal bond. A wider search can still find lower ones. A sputtered or ALD film isn't made so, and its structure may differ.", "known_errors": "An initial-state shift can have the wrong sign beside a defect: in our first 450 or so defects, r²SCAN's hole added 0.4 to 1.0 eV at a hydroxyl, and took 0.3 to 1.0 eV from a metal with trapped electrons, 0.2 ± 0.1 from a hydride's metal and 0.1 ± 0.2 from an O beside a vacancy. Beside a charged defect that was alone, with no free carriers, the shifts would be roughly 0.2 eV higher for each positive charge and lower for each negative one, which can be 100% of them, and that isn't added. The few drawn atoms leave the zero of the shifts with a hole unsure by about 0.04 eV, or 8% of a shift of 0.5 eV. In five defects' cells, a cutoff of 600 eV or four k-points moved r²SCAN's shifts by at most 0.01 eV, or 2% of their mean size. Between gases, such shifts were within about 5% of those of PySCF with all electrons, though each metal had only two or three gases. No larger cell was tried, and no second code has repeated a film.", "lab_check": "Against hydroxyls' measured O 1s shifts in eight crystalline hydroxides and oxyhydroxides, r²SCAN's were 14% (0.16 eV) off on average, mostly too small, which passes our bar of 25%. LAK's and HSE06's were 12% off. In amorphous InGaZnO₄, ZnGa₂O₄ and ZnAl₂O₄, seven separations of O 1s from a metal's line, less the same in that metal's own oxide, were 92% (0.23 eV) off in r²SCAN, which misses that bar, though the sources themselves scatter by 0.1 to 0.3 eV. The shifts of metal–metal bonds in GaSe and InSe had the right sign and were 33% too small, but are too few for a test. No shift at a vacancy or a hydride was checked.", "series": "XPS shifts: perfect cells of amorphous Ga–Zn oxide (Ga:Zn = 1:2)", "cell": {"name": "cell 6", "atoms": "Ga24 Zn48 O84", "side_Å": 12.54, "film's_density_g/cm³": 5.14}, "atoms": [{"line": "Ga 2p of atom 3", "neighbours": "O at 1.79, 1.85, 1.86 and 1.90 Å; nearest metal Ga at 2.77 Å", "initial-state_shift_in_r²SCAN_eV": -0.19, "shift_with_the_hole_eV": {"r²SCAN": -0.18, "LAK": -0.2, "HSE06": -0.2}}, {"line": "Ga 2p of atom 21", "neighbours": "O at 1.81, 1.84, 1.87 and 1.88 Å; nearest metal Zn at 2.68 Å", "initial-state_shift_in_r²SCAN_eV": 0.14, "shift_with_the_hole_eV": {"r²SCAN": 0.13, "LAK": 0.14, "HSE06": 0.14}}, {"line": "Zn 2p of atom 29", "neighbours": "O at 1.93, 1.98, 2.07 and 2.08 Å; nearest metal Zn at 2.81 Å", "initial-state_shift_in_r²SCAN_eV": 0.51, "shift_with_the_hole_eV": {"r²SCAN": 0.56, "LAK": 0.58, "HSE06": 0.58}}, {"line": "Zn 2p of atom 59", "neighbours": "O at 1.92, 1.97, 1.97 and 2.12 Å; nearest metal Ga at 2.79 Å", "initial-state_shift_in_r²SCAN_eV": -0.03, "shift_with_the_hole_eV": {"r²SCAN": -0.07, "LAK": -0.09, "HSE06": -0.09}}, {"line": "O 1s of atom 83", "neighbours_(and_how_many_O_each_metal_has)": "Ga at 1.88 Å (4 O), Zn at 1.98 Å (4 O), Zn at 2.00 Å (4 O), Zn at 2.04 Å (4 O)", "initial-state_shift_in_r²SCAN_eV": 0.89, "shift_with_the_hole_eV": {"r²SCAN": 0.85, "LAK": 0.85, "HSE06": 0.88}}, {"line": "O 1s of atom 86", "neighbours_(and_how_many_O_each_metal_has)": "Ga at 1.83 Å (4 O), Ga at 1.99 Å (5 O), Zn at 2.05 Å (4 O), Zn at 2.43 Å (5 O)", "initial-state_shift_in_r²SCAN_eV": -0.14, "shift_with_the_hole_eV": {"r²SCAN": -0.18, "LAK": -0.17, "HSE06": -0.17}}, {"line": "O 1s of atom 88", "neighbours_(and_how_many_O_each_metal_has)": "Ga at 1.83 Å (4 O), Ga at 1.87 Å (4 O), Zn at 2.03 Å (4 O)", "initial-state_shift_in_r²SCAN_eV": 0.45, "shift_with_the_hole_eV": {"r²SCAN": 0.57, "LAK": 0.6, "HSE06": 0.61}}, {"line": "O 1s of atom 107", "neighbours_(and_how_many_O_each_metal_has)": "Ga at 1.86 Å (4 O), Ga at 1.91 Å (5 O), Zn at 1.94 Å (4 O)", "initial-state_shift_in_r²SCAN_eV": 0.01, "shift_with_the_hole_eV": {"r²SCAN": 0.08, "LAK": 0.09, "HSE06": 0.1}}, {"line": "O 1s of atom 110", "neighbours_(and_how_many_O_each_metal_has)": "Ga at 1.87 Å (4 O), Zn at 1.94 Å (4 O), Zn at 2.02 Å (4 O), Zn at 2.06 Å (4 O)", "initial-state_shift_in_r²SCAN_eV": 0.48, "shift_with_the_hole_eV": {"r²SCAN": 0.48, "LAK": 0.47, "HSE06": 0.5}}, {"line": "O 1s of atom 115", "neighbours_(and_how_many_O_each_metal_has)": "Ga at 1.84 Å (4 O), Zn at 1.92 Å (4 O), Zn at 1.92 Å (4 O)", "initial-state_shift_in_r²SCAN_eV": -0.41, "shift_with_the_hole_eV": {"r²SCAN": -0.37, "LAK": -0.37, "HSE06": -0.39}}, {"line": "O 1s of atom 122", "neighbours_(and_how_many_O_each_metal_has)": "Zn at 1.86 Å (4 O), Zn at 1.88 Å (4 O), Zn at 1.91 Å (4 O)", "initial-state_shift_in_r²SCAN_eV": -0.68, "shift_with_the_hole_eV": {"r²SCAN": -0.77, "LAK": -0.78, "HSE06": -0.84}}, {"line": "O 1s of atom 132", "neighbours_(and_how_many_O_each_metal_has)": "Zn at 1.86 Å (3 O), Zn at 1.95 Å (4 O), Zn at 1.96 Å (4 O), Zn at 2.08 Å (4 O)", "initial-state_shift_in_r²SCAN_eV": -0.13, "shift_with_the_hole_eV": {"r²SCAN": -0.19, "LAK": -0.22, "HSE06": -0.21}}], "initial-state_shifts_of_all_its_atoms_in_r²SCAN_eV": {"Ga": {"atoms": 24, "standard_deviation": 0.27, "least": -0.77, "most": 0.47, "mean_by_neighbours,_where_three_or_more_have_them": {"the 20 with 4 O": -0.01, "the 4 with 5 O": 0.06}}, "Zn": {"atoms": 48, "standard_deviation": 0.34, "least": -0.56, "most": 0.82, "mean_by_neighbours,_where_three_or_more_have_them": {"the 42 with 4 O": 0.0, "the 4 with 5 O": -0.29}}, "O": {"atoms": 84, "standard_deviation": 0.38, "least": -0.7, "most": 0.89, "mean_by_neighbours,_where_three_or_more_have_them": {"the 14 with Ga2Zn": 0.18, "the 7 with Ga2Zn2": 0.15, "the 26 with GaZn2": -0.28, "the 23 with GaZn3": 0.21, "the 10 with Zn4": -0.21}}}, "mean_binding_energy_of_O_1s_less_a_metal_line's,_less_the_same_in_its_crystalline_oxide_eV": {"Ga 2p, against β-Ga₂O₃": {"r²SCAN": -0.15, "LAK": -0.13, "HSE06": -0.18}, "Zn 2p, against ZnO": {"r²SCAN": -0.2, "LAK": -0.19, "HSE06": -0.19}}, "mean_seconds_for_one_hole_on_16_vCPUs,_with_the_last_two_starting_from_r²SCAN's_orbitals": {"the start in PBEsol": 230, "r²SCAN": 305, "LAK": 294, "HSE06": 2318}, "run_times": ["r²SCAN ground state, with core levels and field gradients, in VASP (156 atoms): 522 s on 16 vCPUs (AMD EPYC).", "single points with a core hole in r²SCAN, then LAK, then HSE06, in VASP, 12 runs (156 atoms): 2,536 to 3,813 s each on 16 vCPUs (AMD EPYC, Intel Xeon).", "LAK ground state, with core levels and field gradients, in VASP (156 atoms): 619 s on 16 vCPUs (AMD EPYC).", "HSE06 ground state, with core levels and field gradients, in VASP (156 atoms): 6,066 s on 16 vCPUs (Intel Xeon)."]}